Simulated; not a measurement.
{"material": "amorphous ZrO₂", "defect": "interstitial Pt", "method": "These results are calculated by density functional theory, in the hybrid HSE06 unless a key names another functional. The film is modelled by 6 periodic cells, with no surface, which were chosen from 12 for a low energy and a wide gap. First the learned potential PET-MAD-S 1.6 quenched them from the melt at about 70 K/ps, with springs to keep hot anions from pairing. r²SCAN then aged each by keeping whichever of over 100 local disturbances lowered it, and r²SCAN+rVV10 relaxed it to zero stress. Plain r²SCAN then relaxed its atoms once more. Each site is a random hollow of a cell. The film only relaxes about the defect, and isn't melted or annealed with it, so an impurity that was there during growth may be bonded otherwise. The search can move the defect by a bond or more, and to another place at each charge. Our plane-wave PAW DFT code relaxed each charge at fixed volume and spin, first in r²SCAN (500 eV) from distorted starts and from the neighbouring charges' structures, and then in HSE06 (450 eV) from the best of those, at Γ. Spin–orbit coupling and zero-point motion are left out. Charged cells have Kumagai and Oba's correction, and vertical levels that of Gake et al., both in our own code, with the film's dielectric constants from perturbation theory in r²SCAN, at Γ in one to three of its cells.", "known_error": "In our tests, mostly on vacancies, H and main-group guests in oxides and nitrides, a site's thermodynamic level in HSE06 moved by 0.05 eV in VASP at the same structures (root mean square), by 0.2 in a cell four times as large, and by 0.2 with 60% more starts, which moved a mean of six sites by 0.1. Most hardly moved, and a few by 1 eV or more. Those starts moved HSE06's vertical levels by 0.4 eV, and formation energies in both HSE06 and r²SCAN by 0.2, apart from two sites in Si₃N₄. Where we compared them, HSE06's gaps of such cells lay from about 1.5 eV under measured ones (SiO₂ and AlN) to about 1 over (Nb₂O₅), so whether a level near an edge is in a real film's gap isn't settled.", "check_against_measurements": "In HSE06, eleven vertical levels in amorphous oxides were 0.9 eV from measured absorption, photoemission and detrapping energies (root mean square), which misses our bar of 0.6, though an absorption also has the attraction that these leave out. The error in a change was 1.2 eV, against 2.1 for predicting none. HSE06's thermodynamic levels in two silicate glasses failed against redox potentials in melts: under 80% of pairs were in order, and changes were worse than predicting none. A melt compensates each charge and these cells don't, and the errors follow the defect's charge, by about 1 eV for each unit.", "definitions": "A level is the Fermi level at which two relaxed charges are equal in energy, whatever barrier lies between them. A vertical level keeps the atoms of its first charge, and has no attraction between electron and hole. Each method's edges are its own highest filled and lowest empty levels of the same cell with nothing added. They can be tail states, and they and the film's own traps can lie on the miscoordinated atoms that a fast quench leaves. U is the level at which a charge gains an electron less that at which it loses one. It is given only at sites where every carrier is on or beside the defect, and the spin on the Pt changes in both steps with no bond between anions made or broken, so its mean needn't be the difference of the mean levels. A carrier counts as spread if under about half of it lies in a sphere of 15 atoms' volume. So small a cell can't hold a shallow, hydrogen-like state. A state with no unpaired electron is spin-restricted. Each method has its own state of each charge, which is the lowest that it found, except that one with a spread carrier has to be 0.7 eV lower to count, and one with a carrier trapped elsewhere 0.5 eV. Charges that weren't tried can be lower, as the film itself can trap further carriers. A bond is any contact within 0.45 Å of the covalent radii's sum that no third atom bridges at over 80°. Formation energies have the Fermi level at the method's own valence edge, and exchange atoms with fcc Pt. They leave out what the glass itself gained, where undoing the defect shows a gain. If the Pt held all the change, its formal valence would be the charge. An atom's spin or share is that in its Voronoi cell.", "charges_tried": ["+4", "+3", "+2", "+1", "0", "−1"], "site": "3 of 6", "place_angstrom": [7.34, 7.19, 5.6], "the_host_cells_atoms_by_number_of_bonds_in_r2scan": {"O": {"2": 2, "3": 44, "4": 26}, "Zr": {"5": 1, "6": 14, "7": 17, "8": 4}}, "structure_before_relaxing_made_from_the_r2scan_host": {"lattice_angstrom": [[10.934, -0.122, 0.162], [-0.114, 11.28, 0.072], [0.161, 0.07, 10.862]], "positions_angstrom": {"O1": [3.13, 9.31, 3.2], "O2": [2.6, 5.38, 9.8], "O3": [5.47, 4.79, 5.38], "O4": [10.8, 6.61, 10.31], "O5": [4.55, 7.03, 3.26], "O6": [2.62, 10.76, 8.12], "O7": [4.6, 0.75, 9.43], "O8": [3.43, 4.46, 2.07], "O9": [6.38, 7.21, 7.99], "O10": [10.29, 1.44, 11.53], "O11": [7.09, 6.42, 3.68], "O12": [6.81, 1.28, 4.74], "O13": [9.45, -0.11, 6.65], "O14": [0.7, 9.49, 3.93], "O15": [7.52, 9.7, 7.96], "O16": [8.4, 7.69, 9.93], "O17": [2.09, 2.19, 8.44], "O18": [2.09, 0.56, 2.9], "O19": [9.95, 2.79, 7.47], "O20": [8.09, 10.7, 4.19], "O21": [4.83, 9.09, 8.9], "O22": [7.8, 10.85, 10.19], "O23": [1.36, 7.56, 6.01], "O24": [4.35, 2.72, 0.36], "O25": [3.5, 4.63, 7.32], "O26": [9.49, 7.07, 3.08], "O27": [10.01, 9.75, 10.71], "O28": [7.24, 2.45, 10.12], "O29": [2.85, 8.97, 0.73], "O30": [9.56, 6.37, 6.43], "O31": [8.59, 5.69, 1.14], "O32": [11.3, 3.45, 9.98], "O33": [6.01, 9.33, 2.89], "O34": [0.92, 5.54, 1.14], "O35": [10.4, 11.09, 2.65], "O36": [4.42, 11.37, 4.52], "O37": [10.81, 5.21, 4.39], "O38": [1.76, 3.09, 3.58], "O39": [4.76, 0.81, 1.92], "O40": [8.69, 3.93, 5.16], "O41": [4.44, 7.04, 6.27], "O42": [0.84, 10.7, 6.16], "O43": [-0.87, 3.77, 2.12], "O44": [10.79, 1.36, 4.8], "O45": [3.03, 5.32, 4.55], "O46": [4.48, 3.01, 3.83], "O47": [6.97, 3.86, 3.37], "O48": [7.43, 1.69, 7.17], "O49": [7.08, 4.29, 7.31], "O50": [3.61, 6.7, 0.73], "O51": [1.58, 7.08, 3.39], "O52": [0.49, 8.33, 1.2], "O53": [8.52, -2.15, 1.88], "O54": [2.6, 1.38, 5.91], "O55": [9.32, 8.7, 5.12], "O56": [7.27, 0.68, 1.59], "O57": [3.28, 9.25, 5.98], "O58": [-0.09, 0.63, 8.6], "O59": [2.0, -0.06, 10.96], "O60": [5.85, 5.12, 1.22], "O61": [8.75, 4.98, 9.45], "O62": [4.89, 2.57, 6.55], "O63": [2.16, 8.43, 9.18], "O64": [5.61, 5.13, 9.49], "O65": [1.75, 2.48, 11.95], "O66": [5.15, 10.12, 0.27], "O67": [11.18, 5.35, 8.0], "O68": [6.61, 9.12, 5.47], "O69": [5.36, 10.92, 7.0], "O70": [6.27, 7.72, 11.27], "O71": [10.48, 8.63, 8.12], "O72": [1.26, 3.57, 6.27], "Zr73": [6.75, 3.14, 5.47], "Zr74": [9.7, 6.71, 8.46], "Zr75": [10.09, 10.6, 4.74], "Zr76": [8.11, 3.04, 8.47], "Zr77": [9.52, 7.8, 0.93], "Zr78": [0.22, 1.96, 2.57], "Zr79": [1.01, 1.56, 10.16], "Zr80": [1.61, 5.07, 3.0], "Zr81": [6.15, 0.06, 3.25], "Zr82": [8.96, -0.27, 1.03], "Zr83": [0.53, 1.47, 6.7], "Zr84": [10.26, 4.59, 0.39], "Zr85": [1.49, 9.95, 1.99], "Zr86": [1.77, 4.26, 8.33], "Zr87": [3.31, 3.48, 5.48], "Zr88": [4.24, 4.82, 10.97], "Zr89": [5.41, 5.53, 7.36], "Zr90": [6.99, 5.89, -0.26], "Zr91": [7.69, 8.39, 3.82], "Zr92": [8.64, 5.02, 3.35], "Zr93": [4.13, 0.97, 7.46], "Zr94": [3.44, 10.21, 9.93], "Zr95": [5.26, 5.06, 3.3], "Zr96": [5.36, 8.72, 6.94], "Zr97": [4.59, 8.38, 1.72], "Zr98": [3.38, 2.28, 2.22], "Zr99": [1.96, 7.23, 10.82], "Zr100": [10.34, 4.45, 6.24], "Zr101": [7.32, 11.15, 6.26], "Zr102": [2.62, 10.86, 4.73], "Zr103": [10.79, 7.36, 4.73], "Zr104": [9.37, 10.25, 8.75], "Zr105": [3.12, 7.51, 4.69], "Zr106": [1.57, 9.12, 7.35], "Zr107": [6.62, 9.15, 9.83], "Zr108": [5.93, 1.19, 10.98], "Pt109": [7.34, 7.19, 5.6]}}, "gap_in_hse06_ev": 5.15, "gap_in_r2scan_ev": 3.99, "levels": [{"charges": "+4/+3", "above_valence_edge_in_hse06_ev": 1.92, "below_conduction_edge_in_hse06_ev": 3.22, "above_valence_edge_in_r2scan_ev": 1.1}, {"charges": "+3/+2", "above_valence_edge_in_hse06_ev": 1.29, "below_conduction_edge_in_hse06_ev": 3.85, "above_valence_edge_in_r2scan_ev": 0.65}, {"charges": "+2/+1", "above_valence_edge_in_hse06_ev": 3.59, "below_conduction_edge_in_hse06_ev": 1.56, "above_valence_edge_in_r2scan_ev": 2.64}, {"charges": "+1/0", "above_valence_edge_in_hse06_ev": 2.28, "below_conduction_edge_in_hse06_ev": 2.87, "above_valence_edge_in_r2scan_ev": 1.51}, {"charges": "0/−1", "above_valence_edge_in_hse06_ev": 4.91, "below_conduction_edge_in_hse06_ev": 0.24, "above_valence_edge_in_r2scan_ev": 3.91, "notes_on_hse06": ["Here the spin changes on the atoms beside the Pt, and hardly on the Pt itself."]}, {"charges": "+4/+2", "above_valence_edge_in_hse06_ev": 1.61, "below_conduction_edge_in_hse06_ev": 3.54, "above_valence_edge_in_r2scan_ev": 0.88}, {"charges": "+2/0", "above_valence_edge_in_hse06_ev": 2.93, "below_conduction_edge_in_hse06_ev": 2.21, "above_valence_edge_in_r2scan_ev": 2.07}], "vertical_levels": [{"from_charge": "+4", "to_charge": "+3", "above_valence_edge_in_hse06_ev": 3.8, "below_conduction_edge_in_hse06_ev": 1.35}, {"from_charge": "+3", "to_charge": "+4", "above_valence_edge_in_hse06_ev": -0.31, "below_conduction_edge_in_hse06_ev": 5.45, "notes_on_hse06": ["Here it lies within the valence band."]}, {"from_charge": "+3", "to_charge": "+2", "above_valence_edge_in_hse06_ev": 2.59, "below_conduction_edge_in_hse06_ev": 2.55}, {"from_charge": "+2", "to_charge": "+3", "above_valence_edge_in_hse06_ev": 0.17, "below_conduction_edge_in_hse06_ev": 4.97}, {"from_charge": "+1", "to_charge": "+2", "above_valence_edge_in_hse06_ev": 0.43, "below_conduction_edge_in_hse06_ev": 4.72}, {"from_charge": "+1", "to_charge": "0", "above_valence_edge_in_hse06_ev": 3.45, "below_conduction_edge_in_hse06_ev": 1.69}, {"from_charge": "0", "to_charge": "+1", "above_valence_edge_in_hse06_ev": 1.33, "below_conduction_edge_in_hse06_ev": 3.81}, {"from_charge": "−1", "to_charge": "0", "above_valence_edge_in_hse06_ev": 3.98, "below_conduction_edge_in_hse06_ev": 1.17}], "u_by_charge_in_hse06_ev": {"+3": -0.63, "+2": 2.29, "+1": -1.31}, "states_in_hse06": [{"charge": "+4", "unpaired_electrons": 0, "carriers": "on or beside the defect", "lowest_of_the_charges_tried_at_fermi_levels": "below 1.61 eV", "formation_energy_in_r2scan_ev": -4.03, "correction_included_in_hse06_ev": 2.36, "bonds_of_the_added_Pt": "O at 1.95, O at 1.97, O at 2.01, O at 2.02, O at 2.03, O at 2.08 Å", "unpaired_electrons_tried_in_either_method": [0, 2, 4], "starts": {"HSE06": 1, "r²SCAN": 20}, "largest_force_ev_per_angstrom": 0.028, "relaxed_positions_of_atoms_that_moved_over_0.15_angstrom": {"O3": [5.32, 4.76, 5.4], "O5": [4.7, 7.03, 3.34], "O6": [2.78, 10.63, 8.0], "O9": [6.43, 7.18, 7.49], "O11": [7.64, 6.76, 4.67], "O12": [6.89, 1.39, 4.63], "O14": [0.62, 9.58, 3.8], "O15": [7.83, 9.17, 7.94], "O16": [8.38, 7.59, 10.07], "O21": [4.96, 8.91, 8.92], "O22": [7.85, 10.8, 9.98], "O23": [1.28, 7.63, 5.86], "O25": [3.49, 4.48, 7.33], "O26": [9.41, 7.29, 2.97], "O30": [9.23, 6.32, 6.8], "O31": [8.61, 5.61, 1.32], "O35": [10.19, 11.23, 2.7], "O37": [10.73, 5.43, 4.47], "O41": [4.18, 7.03, 6.43], "O43": [-0.72, 3.86, 2.3], "O47": [6.95, 4.25, 3.5], "O53": [8.42, -2.04, 1.73], "O61": [8.78, 4.92, 9.62], "O64": [5.65, 5.34, 9.51], "O68": [6.63, 9.08, 5.64], "Zr74": [9.75, 6.72, 8.69], "Zr90": [7.03, 5.81, -0.06], "Zr91": [7.71, 8.64, 3.67], "Zr92": [8.7, 5.17, 3.5], "Zr95": [5.01, 4.97, 3.27], "Zr96": [5.07, 8.82, 6.94], "Zr101": [7.25, 11.35, 6.22], "Zr103": [10.94, 7.54, 4.44], "Pt109": [7.92, 7.8, 6.38]}}, {"charge": "+3", "unpaired_electrons": 1, "carriers": "on or beside the defect", "formation_energy_in_r2scan_ev": -2.92, "correction_included_in_hse06_ev": 1.59, "bonds_of_the_added_Pt": "O at 1.98, O at 1.99, O at 2.00, O at 2.02, O at 2.28 Å", "atoms_with_most_spin": [{"atom": "Pt109", "spin": 0.58}, {"atom": "O15", "spin": 0.25, "from_the_added_atom_angstrom": 2.3, "bonds": "Zr at 2.16, Zr at 2.24, Pt at 2.28, Zr at 2.40, Zr at 2.77 Å"}], "unpaired_electrons_tried_in_either_method": [1, 3], "starts": {"HSE06": 1, "r²SCAN": 16}, "largest_force_ev_per_angstrom": 0.017, "relaxed_positions_of_atoms_that_moved_over_0.15_angstrom": {"O9": [6.48, 7.2, 7.71], "O14": [0.57, 9.52, 3.8], "O15": [7.6, 9.53, 7.92], "O20": [8.02, 10.58, 4.28], "O21": [4.9, 8.96, 8.94], "O23": [1.28, 7.62, 5.89], "O26": [9.45, 7.21, 3.0], "O30": [9.24, 6.29, 6.74], "O35": [10.22, 11.19, 2.69], "O41": [4.29, 7.03, 6.39], "O55": [9.3, 8.57, 5.22], "O64": [5.64, 5.3, 9.5], "O68": [6.61, 8.96, 5.6], "Zr74": [9.77, 6.68, 8.66], "Zr91": [7.66, 8.44, 3.66], "Zr96": [5.11, 8.81, 6.96], "Zr103": [10.92, 7.46, 4.46], "Pt109": [7.95, 7.79, 6.5]}}, {"charge": "+2", "unpaired_electrons": 0, "carriers": "on or beside the defect", "lowest_of_the_charges_tried_at_fermi_levels": "above 1.61 eV and below 2.93 eV", "formation_energy_in_r2scan_ev": -2.27, "correction_included_in_hse06_ev": 0.9, "bonds_of_the_added_Pt": "O at 1.99, O at 2.01, O at 2.01, O at 2.02 Å", "other_minima": [{"uncorrected_energy_over_this_in_hse06_ev": 0.47, "unpaired_electrons": 0}], "unpaired_electrons_tried_in_either_method": [0, 2], "starts": {"HSE06": 2, "r²SCAN": 16}, "largest_force_ev_per_angstrom": 0.034, "relaxed_positions_of_atoms_that_moved_over_0.15_angstrom": {"O9": [6.52, 7.18, 7.66], "O11": [7.06, 6.42, 3.53], "O14": [0.59, 9.49, 3.82], "O20": [8.03, 10.6, 4.28], "O21": [4.9, 8.97, 8.95], "O30": [9.37, 6.28, 6.67], "O35": [10.28, 11.16, 2.71], "O41": [4.3, 7.04, 6.38], "O64": [5.62, 5.32, 9.48], "O68": [6.64, 8.97, 5.61], "Zr74": [9.75, 6.7, 8.61], "Zr91": [7.64, 8.39, 3.68], "Zr96": [5.16, 8.8, 6.97], "Zr103": [10.9, 7.41, 4.5], "Pt109": [7.97, 7.66, 6.35]}}, {"charge": "+1", "unpaired_electrons": 1, "carriers": "on or beside the defect", "formation_energy_in_r2scan_ev": 0.36, "correction_included_in_hse06_ev": 0.4, "bonds_of_the_added_Pt": "O at 2.00, O at 2.02, O at 2.46, Zr at 2.63 Å", "atoms_with_most_spin": [{"atom": "Pt109", "spin": 0.73}, {"atom": "O49", "spin": 0.14, "from_the_added_atom_angstrom": 2.5, "bonds": "Zr at 2.04, Zr at 2.15, Zr at 2.27, Pt at 2.46 Å"}], "unpaired_electrons_tried_in_either_method": [1, 3], "starts": {"HSE06": 2, "r²SCAN": 15}, "largest_force_ev_per_angstrom": 0.042, "relaxed_positions_of_atoms_that_moved_over_0.15_angstrom": {"O9": [6.21, 7.3, 8.0], "O30": [9.69, 6.39, 6.33], "Zr74": [9.84, 6.72, 8.57], "Zr89": [5.24, 5.51, 7.36], "Zr96": [5.2, 8.84, 6.89], "Pt109": [7.79, 6.76, 6.91]}}, {"charge": "0", "unpaired_electrons": 0, "carriers": "on or beside the defect", "lowest_of_the_charges_tried_at_fermi_levels": "above 2.93 eV and below 4.91 eV", "formation_energy_in_r2scan_ev": 1.87, "bonds_of_the_added_Pt": "O at 2.00, O at 2.04, Zr at 2.54 Å", "unpaired_electrons_tried_in_either_method": [0, 2], "starts": {"HSE06": 1, "r²SCAN": 21}, "largest_force_ev_per_angstrom": 0.018, "relaxed_positions_of_atoms_that_moved_over_0.15_angstrom": {"O9": [6.24, 7.37, 8.05], "O30": [9.71, 6.44, 6.31], "O49": [6.91, 4.14, 7.42], "O61": [8.79, 4.89, 9.57], "Zr96": [5.24, 8.84, 6.88], "Pt109": [7.84, 6.91, 6.94]}}, {"charge": "−1", "unpaired_electrons": 1, "carriers": "on or beside the defect", "lowest_of_the_charges_tried_at_fermi_levels": "above 4.91 eV", "formation_energy_in_r2scan_ev": 5.78, "correction_included_in_hse06_ev": -0.26, "bonds_of_the_added_Pt": "O at 2.03, O at 2.06, Zr at 2.64, Zr at 3.28 Å", "atoms_with_most_spin": [{"atom": "Zr74", "spin": 0.18, "from_the_added_atom_angstrom": 2.6, "bonds": "O at 2.06, O at 2.08, O at 2.13, O at 2.21, O at 2.24, O at 2.37, Pt at 2.64 Å"}, {"atom": "Pt109", "spin": 0.14}, {"atom": "Zr96", "spin": 0.12, "from_the_added_atom_angstrom": 3.0, "bonds": "O at 2.02, O at 2.04, O at 2.08, O at 2.13, O at 2.21, O at 2.37, O at 2.52 Å"}, {"atom": "Zr91", "spin": 0.11, "from_the_added_atom_angstrom": 3.3, "bonds": "O at 2.07, O at 2.09, O at 2.12, O at 2.15, O at 2.19, O at 2.44, O at 2.47, Pt at 3.28 Å"}], "other_minima": [{"uncorrected_energy_over_this_in_hse06_ev": -0.45, "unpaired_electrons": 1, "carriers": "some trapped elsewhere in the film"}], "unpaired_electrons_tried_in_either_method": [1], "starts": {"HSE06": 2, "r²SCAN": 22}, "largest_force_ev_per_angstrom": 0.03, "relaxed_positions_of_atoms_that_moved_over_0.15_angstrom": {"O9": [6.25, 7.36, 8.21], "O30": [9.65, 6.43, 6.33], "O49": [6.96, 4.18, 7.39], "O61": [8.79, 4.88, 9.56], "O68": [6.43, 9.48, 5.27], "Pt109": [7.74, 6.98, 6.88]}}]}